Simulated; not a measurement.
{"formula": "KCu4AsS4", "space_group": "P2_1", "property": "each d shell's own U and V, and the gap and moments with them", "method": {"name": "linear response for U and V in r²SCAN, starting from the crystal as relaxed in r²SCAN", "program": "dft", "settings": {"element": "Cu"}, "run_in": "r²SCAN+U+V", "as_run": ["Linear response in the DFT code, in r²SCAN, gives this crystal no U. Cu has a full d shell, with every orbital at least 93% filled, and a full shell barely responds to a shift of its levels, so that a U from it would mean nothing."], "in_general": "U, the repulsion within a d shell, and V, that with the ligands' p shells, come from their occupations' response to shifted levels, self-consistently in r²SCAN, on the ground state's structure and magnetic order. A U belongs to its functional and orbitals, here the 2+ ions'. Gaps missed measured ones by 0.4 eV on average in chlorides, bromides and chalcogenides, and 1 in oxides. MnF₂'s is over 3 eV too narrow. The DFT code calculates the states, their responses and each U and V. Our own scripts take means, gaps and orbitals' shares from its outputs, and the middle of any V that it gives only as a range."}, "structure": {"cell": {"a": 6.498, "b": 6.388, "c": 9.571, "beta": 102.97}, "sites": [["K", "2a", 0.1749, 0, 0.1363], ["Cu", "2a", 0.1347, 0.4907, 0.3889], ["Cu", "2a", 0.2065, 0.143, 0.5462], ["Cu", "2a", 0.4242, 0.1156, 0.8739], ["Cu", "2a", 0.48, 0.8543, 0.514], ["As", "2a", 0.3014, 0.6392, 0.7474], ["S", "2a", 0.0375, 0.4421, 0.6017], ["S", "2a", 0.1138, 0.9059, 0.8082], ["S", "2a", 0.3438, 0.4379, 0.9481], ["S", "2a", 0.4391, 0.622, 0.341]], "relaxed_in": "r²SCAN", "starting_structure": "a measured one from the Crystallography Open Database"}, "values": {"mean_U_by_linear_response_in_r²SCAN_in_eV": null, "mean_V_to_the_ligands_by_linear_response_in_r²SCAN_in_eV": null, "band_gap_by_r²SCAN+U+V_in_eV": null, "band_gap_by_r²SCAN+U_with_its_own_U_and_no_V_in_eV": null, "largest_moment_of_an_atom_by_r²SCAN+U+V_in_μB": null}, "notes_on_the_results": {"notes": ["Linear response in the DFT code, in r²SCAN, gives this crystal no U. Cu has a full d shell, with every orbital at least 93% filled, and a full shell barely responds to a shift of its levels, so that a U from it would mean nothing."]}, "run_times": {"this_calculation": ["r²SCAN+U+V ground state (20 atoms, 2×2×2 k-mesh): 13 s on 32 vCPUs (Intel Xeon)."]}}